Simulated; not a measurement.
{"formula": "GeS", "space_group": "P4/nmm", "property": "Seebeck coefficient against doping and temperature", "of": {"carriers": "holes"}, "method": {"name": "Boltzmann equation at a constant relaxation time, on HSE06's bands with spin–orbit coupling, as our own script fitted them to its levels and r²SCAN's", "program": "The DFT code and BoltzTraP2 26.3.1", "known_error": "In our tests on 16 doped crystals with gaps under 1 eV in r²SCAN, it missed 66 measured coefficients by 20 μV/K in the median, and nine in ten by under 70."}, "notes": ["BoltzTraP2 interpolated the bands from 744 k-points that symmetry leaves distinct, and misses further points near the edges by about 2 meV.", "Each mass is that of one parabolic band with as many holes and the same conductivity or Seebeck coefficient.", "The values without an axis are for grains of all orientations side by side.", "While one sign of carrier conducts, the coefficient depends on how the relaxation time changes with energy, and not on its length. The second set of values has scattering in proportion to the density of states, which in doped crystals missed measurements by more, nearly always falling short, and sometimes had the wrong sign.", "Doping only moves the Fermi level in the static crystal's bands, which is crude at 10²¹ per cm³. Phonon drag and polarons are left out, and whether the crystal can be so doped or so heated isn't calculated."], "caution": "Some of these results are doubtful; see the notes after them.", "values": {"net_doping_per_cm3": [1e+18, 1e+19, 1e+20, 1e+21], "seebeck_coefficient_microvolt_per_K": {"300 K": [410, 222, 92, 44], "600 K": [539, 346, 184, 81], "900 K": [620, 433, 252, 113]}, "seebeck_coefficient_with_scattering_by_density_of_states_microvolt_per_K": {"300 K": [346, 162, 26, 16], "600 K": [443, 248, 79, 22], "900 K": [508, 315, 134, 35]}, "seebeck_coefficient_by_axis_microvolt_per_K": {"a": {"300 K": [410, 222, 91, 42], "600 K": [537, 343, 181, 77], "900 K": [616, 428, 247, 107]}, "c": {"300 K": [408, 220, 107, 61], "600 K": [571, 379, 229, 116], "900 K": [658, 489, 308, 154]}}, "conductivity_over_relaxation_time_1e18_per_ohm_m_s": {"300 K": [0.19, 1.9, 16, 120], "600 K": [0.17, 1.6, 15, 110], "900 K": [0.14, 1.4, 13, 100]}, "conductivity_over_relaxation_time_by_axis_1e18_per_ohm_m_s": {"a": {"300 K": [0.27, 2.6, 23, 160], "600 K": [0.23, 2.3, 21, 150], "900 K": [0.2, 1.9, 18, 130]}, "c": {"300 K": [0.033, 0.32, 2.8, 36], "600 K": [0.031, 0.31, 3.1, 37], "900 K": [0.034, 0.33, 3.3, 37]}}, "undoped_seebeck_coefficient_microvolt_per_K": {"600 K": 188, "900 K": 133}, "undoped_seebeck_coefficient_with_scattering_by_density_of_states_microvolt_per_K": {"600 K": 499, "900 K": 376}, "undoped_seebeck_coefficient_by_axis_microvolt_per_K": {"a": {"600 K": 240, "900 K": 207}, "c": {"600 K": -327, "900 K": -342}}, "undoped_conductivity_over_relaxation_time_1e18_per_ohm_m_s": {"600 K": 0.00024, "900 K": 0.021}, "undoped_conductivity_over_relaxation_time_by_axis_1e18_per_ohm_m_s": {"a": {"600 K": 0.00033, "900 K": 0.027}, "c": {"600 K": 6.7e-05, "900 K": 0.0084}}, "undoped_carriers_of_each_sign_per_cm3": {"600 K": 880000000000000.0, "900 K": 8.8e+16}, "fermi_level_below_the_valence_band_top_eV": {"300 K": [-0.06, 0.01, 0.13, 0.34], "600 K": [-0.18, -0.06, 0.09, 0.32], "900 K": [-0.34, -0.16, 0.03, 0.3]}, "conductivity_mass_in_electron_masses": {"300 K": [0.15, 0.15, 0.17, 0.24], "600 K": [0.17, 0.17, 0.19, 0.26], "900 K": [0.2, 0.2, 0.21, 0.28]}, "seebeck_mass_in_electron_masses": {"300 K": [0.52, 0.54, 0.7, 1.5], "600 K": [0.71, 0.73, 0.9, 1.4], "900 K": [0.96, 0.97, 1.1, 1.4]}, "highest_power_factor_over_relaxation_time_1e10_W_per_m_K2_s": {"300 K": 28, "600 K": 79, "900 K": 130}, "doping_at_that_power_factor_per_cm3": {"300 K": 5e+20, "600 K": 6e+20, "900 K": 7e+20}, "seebeck_coefficient_at_that_power_factor_microvolt_per_K": {"300 K": 63, "600 K": 106, "900 K": 134}, "with_a_coefficient_of_at_least_100_microvolt_per_K": {"highest_power_factor_over_relaxation_time_1e10_W_per_m_K2_s": {"300 K": 13}, "doping_at_that_power_factor_per_cm3": {"300 K": 8e+19}, "seebeck_coefficient_at_that_power_factor_microvolt_per_K": {"300 K": 100}}, "gap_of_these_bands_eV": 1.13}, "structure": {"origin_choice": 2, "cell": {"a": 3.836, "c": 5.617}, "sites": [["Ge", "2c", 0.25, 0.25, 0.2139], ["S", "2c", 0.25, 0.25, 0.7858]], "relaxed_in": "r²SCAN+rVV10", "starting_structure": "a guess, made by putting other elements into another crystal's structure, and relaxing or resizing it with learned potentials"}, "ground_state": {"method": "r²SCAN+rVV10", "program": "dft", "energy_above_hull_meV_per_atom": 110, "magnetic_order": "none"}, "notes_on_the_results": {"notes": ["The bands are r²SCAN's, corrected by a fit to HSE06's own levels at 68 k-points. Near the edges the fit misses a point that is left out of it by about 6 meV, on average.", "The bands have a gap of 1.13 eV, against a gap of 0.86 eV in r²SCAN with spin–orbit coupling.", "Within 0.3 eV of their top, the valence bands have maxima at a point near k = (0.42, 0, 0.5) (4 valleys) and at a point near k = (0.23, 0.23, 0.5) (4 valleys, 0.18 eV lower). Here k is in the reciprocal axes of the conventional cell. Valleys with a barrier of under 15 meV between them count as one.", "The undoped values hang on the gap, and the coefficient above all on the assumption that electrons and holes have the same relaxation time. At 600 and 900 K they hold only for a perfect crystal, since a real one's defects can outnumber so few carriers. At 600 K the coefficient can be tens of μV/K off, since the sums count no state over 18 kT from the Fermi level. At 300 K the gap is too wide for the sums to give them.", "The highest power factor is sought among the dopings of 10¹⁷ to 10²¹ per cm³ that give the coefficient the carriers' own sign, and leave the Fermi level within 0.5 eV of the gap. At 300 K its coefficient is under 100 μV/K in size, so the carriers' own conduction of heat would leave a poor thermoelectric.", "The remaining notes are on the crystal's structure and ground state.", "Another structure of this formula, a measured one (COD 2107064) in space group Pnma, lies 90 meV per atom below the crystal.", "At its size, the gap in r²SCAN+rVV10 is typically 20 to 40% too narrow, by our tests, and can be under half the real one."]}, "run_times": {"this_property": ["r²SCAN single point, 2 runs (4 atoms): 4 s (100 k-points) and 6 s (490 k-points) on 4 vCPUs (AMD EPYC).", "r²SCAN single point with band energies, 4 runs (4 atoms, 256 k-points): from 5 s (bands at 23 k-points) to 7 s (bands at 158 k-points) on 4 vCPUs (AMD EPYC), summing to 22 s.", "r²SCAN+SOC single point with band energies, 4 runs (4 atoms, 216 k-points): from 9 s (bands at 20 k-points) to 14 s (bands at 60 k-points) on 4 vCPUs (AMD EPYC), summing to 48 s.", "r²SCAN+SOC single point with band energies, 3 runs (4 atoms, 216 k-points): from 10 s (bands at 216 k-points) to 12 s (bands at 257 k-points) on 16 vCPUs (AMD EPYC), summing to 32 s.", "Gaussian-process model of a hybrid's correction to the bands, 3 runs: 3 s each on 4 vCPUs (AMD EPYC), summing to 9 s.", "HSE06+SOC single point with band energies, 2 runs (4 atoms, 108 k-points, light settings): 28 s (bands at 28 k-points) and 31 s (bands at 20 k-points) on 16 vCPUs (AMD EPYC).", "BoltzTraP2, band interpolation and Boltzmann transport (4 atoms, 8 bands, 744 irreducible k-points): 37 s on 4 vCPUs (AMD EPYC).", "BoltzTraP2, band interpolation and search for valleys (4 atoms, 8 bands, 744 irreducible k-points): 30 s on 4 vCPUs (AMD EPYC).", "Together these used 35 vCPU-minutes."]}}